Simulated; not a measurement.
{"formula": "Bi2TeO6", "space_group": "Cmce", "property": "shifts of the vibrations at Γ with pressure", "method": {"name": "harmonic modes at Γ, from force constants by perturbation theory in r²SCAN, in cells with 2% less and more volume, with the shape and atoms relaxed", "program": "The DFT code, with our own scripts for the modes and their slopes", "known_error": "In our tests on 14 insulators without moments, half of 62 measured slopes, all under 10 cm⁻¹ per GPa, were met within 0.4, and nine in ten within 1.1."}, "notes": ["A Grüneisen parameter is −d ln ν/d ln V, and a slope is that times the frequency over the bulk modulus, both at zero pressure and 0 K.", "A line whose frequency is imaginary or zero is given no shift.", "In our tests, two codes' Grüneisen parameters differed by up to 0.15 for lines above 170 cm⁻¹, and mostly by up to 0.4 for those from 90 to 150, and none under 90 was compared. For a line near 90 cm⁻¹ that pressure softens fast, they were −5.9 and −4.4.", "Polar modes are taken at their transverse frequencies.", "A negative frequency is an imaginary one.", "Wavevectors q are in the reciprocal axes of the conventional cell. After ≡ comes the shortest equivalent one.", "The vibrations are calculated without spin–orbit coupling, which can shift them with such heavy atoms.", "The remaining notes are on the crystal's structure and ground state.", "A real form can lie above another if it is made at high pressure or temperature. DFT can also misrank two forms, as r²SCAN puts rutile above anatase, and hcp Co above bcc."], "caution": "Some of these results are doubtful; see the notes after them.", "values": {"highest_mode_slope_cm-1_per_GPa": null, "highest_mode_gruneisen_parameter": null, "least_gruneisen_parameter_of_modes_from_50_cm-1": null, "modes": [{"frequency_cm-1": -112, "symmetry": "B1g", "allowed_in": "Raman", "gruneisen_parameter": null, "slope_cm-1_per_GPa": null, "kinetic_energy_and_motion": "O 100%"}, {"frequency_cm-1": -25, "symmetry": "B3u", "allowed_in": "infrared", "gruneisen_parameter": null, "slope_cm-1_per_GPa": null, "kinetic_energy_and_motion": "Te 40%, Bi 31%, O 30%"}, {"frequency_cm-1": 69, "symmetry": "B1u", "allowed_in": "infrared", "gruneisen_parameter": null, "slope_cm-1_per_GPa": null, "kinetic_energy_and_motion": "Bi 43%, Te 41%, O 16%"}, {"frequency_cm-1": 69, "symmetry": "B1g", "allowed_in": "Raman", "gruneisen_parameter": null, "slope_cm-1_per_GPa": null, "kinetic_energy_and_motion": "Bi 99%"}, {"frequency_cm-1": 70, "symmetry": "B3g", "allowed_in": "Raman", "gruneisen_parameter": null, "slope_cm-1_per_GPa": null, "kinetic_energy_and_motion": "Bi 100%"}, {"frequency_cm-1": 81, "symmetry": "Au", "allowed_in": "neither Raman nor infrared", "gruneisen_parameter": null, "slope_cm-1_per_GPa": null, "kinetic_energy_and_motion": "Bi 98%"}, {"frequency_cm-1": 95, "symmetry": "Ag", "allowed_in": "Raman", "gruneisen_parameter": null, "slope_cm-1_per_GPa": null, "kinetic_energy_and_motion": "Bi 99%"}, {"frequency_cm-1": 100, "symmetry": "B2u", "allowed_in": "infrared", "gruneisen_parameter": null, "slope_cm-1_per_GPa": null, "kinetic_energy_and_motion": "Te 37%, O 32%, Bi 31%"}, {"frequency_cm-1": 100, "symmetry": "B1u", "allowed_in": "infrared", "gruneisen_parameter": null, "slope_cm-1_per_GPa": null, "kinetic_energy_and_motion": "Bi 86%"}, {"frequency_cm-1": 103, "symmetry": "B3g", "allowed_in": "Raman", "gruneisen_parameter": null, "slope_cm-1_per_GPa": null, "kinetic_energy_and_motion": "Bi 99%"}, {"frequency_cm-1": 130, "symmetry": "B2g", "allowed_in": "Raman", "gruneisen_parameter": null, "slope_cm-1_per_GPa": null, "kinetic_energy_and_motion": "O 72%, Bi 28%"}, {"frequency_cm-1": 167, "symmetry": "B2u", "allowed_in": "infrared", "gruneisen_parameter": null, "slope_cm-1_per_GPa": null, "kinetic_energy_and_motion": "Bi 97%"}, {"frequency_cm-1": 170, "symmetry": "Ag", "allowed_in": "Raman", "gruneisen_parameter": null, "slope_cm-1_per_GPa": null, "kinetic_energy_and_motion": "Bi 95%"}, {"frequency_cm-1": 172, "symmetry": "B2g", "allowed_in": "Raman", "gruneisen_parameter": null, "slope_cm-1_per_GPa": null, "kinetic_energy_and_motion": "Bi 72%, O 28%"}, {"frequency_cm-1": 191, "symmetry": "Ag", "allowed_in": "Raman", "gruneisen_parameter": null, "slope_cm-1_per_GPa": null, "kinetic_energy_and_motion": "O 96%"}, {"frequency_cm-1": 196, "symmetry": "B1u", "allowed_in": "infrared", "gruneisen_parameter": null, "slope_cm-1_per_GPa": null, "kinetic_energy_and_motion": "Te 65%, O 34%"}, {"frequency_cm-1": 201, "symmetry": "B3u", "allowed_in": "infrared", "gruneisen_parameter": null, "slope_cm-1_per_GPa": null, "kinetic_energy_and_motion": "O 92%"}, {"frequency_cm-1": 224, "symmetry": "Au", "allowed_in": "neither Raman nor infrared", "gruneisen_parameter": null, "slope_cm-1_per_GPa": null, "kinetic_energy_and_motion": "O 59%, Te 39%"}, {"frequency_cm-1": 227, "symmetry": "B3u", "allowed_in": "infrared", "gruneisen_parameter": null, "slope_cm-1_per_GPa": null, "kinetic_energy_and_motion": "O 77%, Te 23%"}, {"frequency_cm-1": 240, "symmetry": "B3u", "allowed_in": "infrared", "gruneisen_parameter": null, "slope_cm-1_per_GPa": null, "kinetic_energy_and_motion": "O 94%"}, {"frequency_cm-1": 246, "symmetry": "B1u", "allowed_in": "infrared", "gruneisen_parameter": null, "slope_cm-1_per_GPa": null, "kinetic_energy_and_motion": "O 74%, Te 23%"}, {"frequency_cm-1": 247, "symmetry": "B1g", "allowed_in": "Raman", "gruneisen_parameter": null, "slope_cm-1_per_GPa": null, "kinetic_energy_and_motion": "O 100%"}, {"frequency_cm-1": 262, "symmetry": "B1g", "allowed_in": "Raman", "gruneisen_parameter": null, "slope_cm-1_per_GPa": null, "kinetic_energy_and_motion": "O 99%"}, {"frequency_cm-1": 271, "symmetry": "B1u", "allowed_in": "infrared", "gruneisen_parameter": null, "slope_cm-1_per_GPa": null, "kinetic_energy_and_motion": "O 87%"}, {"frequency_cm-1": 273, "symmetry": "B2u", "allowed_in": "infrared", "gruneisen_parameter": null, "slope_cm-1_per_GPa": null, "kinetic_energy_and_motion": "Te 64%, O 35%"}, {"frequency_cm-1": 303, "symmetry": "B3g", "allowed_in": "Raman", "gruneisen_parameter": null, "slope_cm-1_per_GPa": null, "kinetic_energy_and_motion": "O 100%"}, {"frequency_cm-1": 314, "symmetry": "Au", "allowed_in": "neither Raman nor infrared", "gruneisen_parameter": null, "slope_cm-1_per_GPa": null, "kinetic_energy_and_motion": "O 91%"}, {"frequency_cm-1": 319, "symmetry": "B1u", "allowed_in": "infrared", "gruneisen_parameter": null, "slope_cm-1_per_GPa": null, "kinetic_energy_and_motion": "O 87%"}, {"frequency_cm-1": 322, "symmetry": "Au", "allowed_in": "neither Raman nor infrared", "gruneisen_parameter": null, "slope_cm-1_per_GPa": null, "kinetic_energy_and_motion": "O 97%"}, {"frequency_cm-1": 323, "symmetry": "B3u", "allowed_in": "infrared", "gruneisen_parameter": null, "slope_cm-1_per_GPa": null, "kinetic_energy_and_motion": "O 96%"}, {"frequency_cm-1": 325, "symmetry": "Ag", "allowed_in": "Raman", "gruneisen_parameter": null, "slope_cm-1_per_GPa": null, "kinetic_energy_and_motion": "O 98%"}, {"frequency_cm-1": 357, "symmetry": "B2u", "allowed_in": "infrared", "gruneisen_parameter": null, "slope_cm-1_per_GPa": null, "kinetic_energy_and_motion": "O 76%, Te 24%"}, {"frequency_cm-1": 371, "symmetry": "B3g", "allowed_in": "Raman", "gruneisen_parameter": null, "slope_cm-1_per_GPa": null, "kinetic_energy_and_motion": "O 100%"}, {"frequency_cm-1": 386, "symmetry": "Au", "allowed_in": "neither Raman nor infrared", "gruneisen_parameter": null, "slope_cm-1_per_GPa": null, "kinetic_energy_and_motion": "O 51%, Te 49%"}, {"frequency_cm-1": 393, "symmetry": "B2g", "allowed_in": "Raman", "gruneisen_parameter": null, "slope_cm-1_per_GPa": null, "kinetic_energy_and_motion": "O 100%"}, {"frequency_cm-1": 411, "symmetry": "B2u", "allowed_in": "infrared", "gruneisen_parameter": null, "slope_cm-1_per_GPa": null, "kinetic_energy_and_motion": "O 63%, Te 37%"}, {"frequency_cm-1": 414, "symmetry": "B2g", "allowed_in": "Raman", "gruneisen_parameter": null, "slope_cm-1_per_GPa": null, "kinetic_energy_and_motion": "O 100%"}, {"frequency_cm-1": 422, "symmetry": "Ag", "allowed_in": "Raman", "gruneisen_parameter": null, "slope_cm-1_per_GPa": null, "kinetic_energy_and_motion": "O 100%"}, {"frequency_cm-1": 476, "symmetry": "B3g", "allowed_in": "Raman", "gruneisen_parameter": null, "slope_cm-1_per_GPa": null, "kinetic_energy_and_motion": "O 100%"}, {"frequency_cm-1": 478, "symmetry": "B1g", "allowed_in": "Raman", "gruneisen_parameter": null, "slope_cm-1_per_GPa": null, "kinetic_energy_and_motion": "O 100%"}, {"frequency_cm-1": 503, "symmetry": "B2u", "allowed_in": "infrared", "gruneisen_parameter": null, "slope_cm-1_per_GPa": null, "kinetic_energy_and_motion": "O 93%"}, {"frequency_cm-1": 542, "symmetry": "B1u", "allowed_in": "infrared", "gruneisen_parameter": null, "slope_cm-1_per_GPa": null, "kinetic_energy_and_motion": "O 98%"}, {"frequency_cm-1": 547, "symmetry": "B3g", "allowed_in": "Raman", "gruneisen_parameter": null, "slope_cm-1_per_GPa": null, "kinetic_energy_and_motion": "O 99%"}, {"frequency_cm-1": 613, "symmetry": "B1g", "allowed_in": "Raman", "gruneisen_parameter": null, "slope_cm-1_per_GPa": null, "kinetic_energy_and_motion": "O 100%; stretches Te–O"}, {"frequency_cm-1": 624, "symmetry": "B3g", "allowed_in": "Raman", "gruneisen_parameter": null, "slope_cm-1_per_GPa": null, "kinetic_energy_and_motion": "O 100%; stretches Te–O"}, {"frequency_cm-1": 654, "symmetry": "B3u", "allowed_in": "infrared", "gruneisen_parameter": null, "slope_cm-1_per_GPa": null, "kinetic_energy_and_motion": "O 97%; stretches Te–O"}, {"frequency_cm-1": 677, "symmetry": "B1u", "allowed_in": "infrared", "gruneisen_parameter": null, "slope_cm-1_per_GPa": null, "kinetic_energy_and_motion": "O 90%; stretches Te–O"}, {"frequency_cm-1": 717, "symmetry": "Ag", "allowed_in": "Raman", "gruneisen_parameter": null, "slope_cm-1_per_GPa": null, "kinetic_energy_and_motion": "O 100%; stretches Te–O"}, {"frequency_cm-1": 728, "symmetry": "B2u", "allowed_in": "infrared", "gruneisen_parameter": null, "slope_cm-1_per_GPa": null, "kinetic_energy_and_motion": "O 85%; stretches Te–O"}, {"frequency_cm-1": 731, "symmetry": "B1u", "allowed_in": "infrared", "gruneisen_parameter": null, "slope_cm-1_per_GPa": null, "kinetic_energy_and_motion": "O 92%; stretches Te–O"}, {"frequency_cm-1": 810, "symmetry": "B3g", "allowed_in": "Raman", "gruneisen_parameter": null, "slope_cm-1_per_GPa": null, "kinetic_energy_and_motion": "O 100%; stretches Te–O"}], "bulk_modulus_GPa": 116, "percent_change_of_axes_for_1_percent_of_volume": {"a": 0.26, "b": 0.6, "c": 0.14}}, "structure": {"cell": {"a": 5.387, "b": 16.665, "c": 5.386}, "sites": [["Bi", "8f", 0, 0.1729, 0.4869], ["Te", "4a", 0, 0, 0], ["O", "8e", 0.25, 0.2483, 0.25], ["O", "8e", 0.25, 0.4721, 0.25], ["O", "8f", 0, 0.1094, 0.0778]], "relaxed_in": "r²SCAN", "starting_structure": "a calculated one from the Materials Project"}, "ground_state": {"method": "r²SCAN", "program": "dft", "energy_above_hull_meV_per_atom": 8, "magnetic_order": "none"}, "notes_on_the_results": {"notes": ["An imaginary frequency means that in r²SCAN the crystal would distort along that vibration. Moving the atoms along the vibration at 112i cm⁻¹ would lower the space group to P2_1/c.", "No shift counts as a value, since the structure is unstable as calculated.", "Its harmonic spectrum, by frozen waves, has a mode of 112i cm⁻¹ at the zone-boundary point q = (1, 0, 0) ≡ (0, 1, 0), so the crystal may distort at 0 K, and all of this is for the undistorted structure.", "The remaining notes are on the crystal's structure and ground state.", "The crystal lies 8 meV per atom above another structure of this formula, one from our own calculations in space group P2_1/c.", "Without spin–orbit coupling, a wide gap in r²SCAN of an oxide of Bi is typically within about 10% of the measured edge of absorption."]}, "run_times": {"this_property": ["r²SCAN relaxation in a fixed cell, 6 runs (18 atoms, 200 k-points): from 14 s (2 steps) to 22 s (6 steps) on 16 vCPUs (AMD EPYC), summing to 1.8 min.", "r²SCAN DFPT Γ-point phonons with their ground state, 3 runs (18 atoms, 75 k-points): 33 to 34 s each on 16 vCPUs (AMD EPYC), summing to 1.7 min.", "Together these used 56 vCPU-minutes."]}}